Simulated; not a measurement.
{"formula": "YbCu4Cd", "space_group": "F-43m", "property": "surface energy and work function", "of": {"face": "(1 0 0)", "terminations": ["Yb, with 2 Cu at 0.89 Å beneath it as cut", "2 Cu, with Cd at 0.90 Å beneath it as cut"]}, "method": {"name": "r²SCAN on a slab", "program": "dft", "known_error": "In our r²SCAN tests, work functions were 0.2 eV too low on average and up to 0.7 (37 faces of 16 crystals), and five elements' mean surface energies within 21% of measurement; compounds' are untested."}, "notes": ["The surface stress is rough: in our test on one face of a metal, it went from 0.8 to 1.9 N/m with the mesh and the thickness.", "The cut breaks 23.6 Yb–Cu (2.96 Å), 15.7 Cu–Cd (2.95 Å), 15.7 Cu–Cu (2.51 Å) and 7.9 Yb–Cd (3.09 Å) bonds per nm², for the two new faces together.", "The slab's two sides differ, so its energy and stress are their means, and any pair of numbers is in the order of the terminations.", "The slab is bare and stoichiometric. A learned potential (PET-OMat) chose its cut and starting positions, from which r²SCAN relaxed it, with its middle held. A reconstruction may have been missed, and no other thickness was tried.", "The values leave out spin–orbit coupling.", "The remaining notes are on the crystal's structure and ground state.", "r²SCAN binds trivalent Yb too weakly, by about 0.6 eV for each Yb atom beyond its usual error, and divalent YbCl₂ by 0.4, in our tests against measurement. It also puts Yb's filled 4f levels too high, which narrows the gap of a compound of divalent Yb or closes it."], "caution": "The crystal's structure or ground state is in some doubt; see the notes after the results.", "structure": {"cell": {"a": 7.13}, "sites": [["Yb", "4a", 0, 0, 0], ["Cu", "16e", 0.6242, 0.6242, 0.6242], ["Cd", "4c", 0.25, 0.25, 0.25]], "relaxed_in": "r²SCAN", "starting_structure": "a measured one from the Crystallography Open Database", "slab": {"atoms": 24, "thickness_A": 14.3, "surface_cell": {"a": 5.04, "b": 5.04, "gamma": 90.0}}}, "values": {"mean_surface_energy_J_per_m2": 1.38, "work_function_eV": [2.63, 4.1], "mean_tensile_surface_stress_averaged_over_directions_N_per_m": 1.4, "outer_atoms_move_out_from_slab_middle_A": [{"Yb": 0.04}, {"Cu": -0.19}]}, "ground_state": {"method": "r²SCAN", "program": "dft", "energy_above_hull_meV_per_atom": 0, "magnetic_order": "none"}, "notes_on_the_results": {"notes": ["Another cut of this face gives 1.43 J/m².", "The remaining notes are on the crystal's structure and ground state.", "Spin–orbit coupling takes the ground state's density of states at the Fermi level from 0.72 to 0.89 per eV per atom. So large a change may come from a sharp peak, and is then unreliable."]}, "run_times": {"this_property": ["The learned potential PET-OMat, first guess at the structure, which DFT may not use (6 atoms): 8 s on 4 vCPUs (AMD EPYC).", "The learned potential PET-OMat, screening and relaxations of candidate slabs, 3 runs (at most 112 atoms): from 40 s (1 face) to 2.2 min (7 faces) on 16 vCPUs (Intel Xeon), summing to 3.5 min.", "r²SCAN relaxation in a fixed cell, 6 runs (cell with vacuum): from 47 s (24 atoms, 64 k-points, 5 steps) to 5.0 min (48 atoms, 40 k-points, 5 steps) on 16 vCPUs (Intel Xeon), summing to 12 min.", "r²SCAN single point, 8 runs: from 27 s (24 atoms, 121 k-points, cell with vacuum) to 7.4 min (48 atoms, 77 k-points, cell with vacuum) on 16 vCPUs (Intel Xeon), summing to 19 min.", "r²SCAN single point, 3 runs (6 atoms): from 2.3 min (1,936 k-points) to 3.5 min (2,288 k-points) on 4 vCPUs (Intel Xeon), summing to 8.5 min.", "Together these used 9.9 vCPU-hours.", "These runs were for 6 cuts of its faces together."]}}